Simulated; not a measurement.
{"formula": "K2CePuO4", "space_group": "P2/m", "property": "band gap", "method": {"name": "HSE06, without phonons or spin–orbit coupling", "program": "dft", "known_error": "We have no test on such magnets, and in our tests on four magnetic dioxides of actinides HSE06 missed the measured gap by 0.3 eV on average."}, "notes": ["Spin–orbit coupling, which is left out, splits a partly filled f shell, and may change this gap markedly.", "Coordinates of k are in the reciprocal axes of the conventional cell.", "The remaining notes are on the crystal's structure and ground state.", "A partly filled 5f shell has several states in r²SCAN, and a calculation can end in one that is up to 0.1 eV per atom above the lowest, with another gap and another ranking of the magnetic orders.", "r²SCAN puts the filled 5f levels of plutonium too high and the empty ones too low, so the real gap may be much wider than r²SCAN's, as it was by 1.5 to 2 eV in our tests of three dioxides.", "r²SCAN+U can choose the wrong magnetic order, or give one to a crystal that really has none."], "caution": "The crystal's structure or ground state is in some doubt; see the notes after the results.", "structure": {"cell": {"a": 6.301, "b": 3.618, "c": 6.557, "beta": 108.88}, "sites": [["K", "1a", 0, 0, 0], ["K", "1e", 0.5, 0.5, 0], ["Ce", "1f", 0, 0.5, 0.5], ["Pu", "1g", 0.5, 0, 0.5], ["O", "2m", 0.234, 0, 0.6928], ["O", "2n", 0.2736, 0.5, 0.3101]], "relaxed_in": "r²SCAN+U (U = 1 eV on Ce)", "starting_structure": "a calculated one from the Alexandria database"}, "values": {"band_gap_eV": 2.37, "gap_type": "direct", "valence_top_at": "Γ", "conduction_bottom_at": "Γ", "least_direct_gap_eV": 2.37, "band_gap_with_spin_orbit_eV": null, "sizes_of_the_largest_moments_within_atomic_spheres_μB": {"Pu": 4.43, "Ce": 0.94}}, "ground_state": {"method": "r²SCAN+U", "program": "dft", "energy_above_hull_meV_per_atom": 0, "band_gap_eV": 0.84, "band_gap_with_spin_orbit_eV": 0.75, "magnetic_order": "ferromagnetic", "kind_of_order_is_decided_in_this_method": false}, "notes_on_the_results": {"notes": ["Both edges belong to the majority spin.", "The conduction bands are as low at the zone-boundary point k = (0.5, 0.5, −0.5), to within 0.01 eV.", "HSE06 with spin–orbit coupling isn't set up here for magnets. The change that the coupling makes in r²SCAN+U would leave a gap of 2.29 eV, but what it does to this partly filled shell there needn't hold in HSE06.", "The remaining notes are on the crystal's structure and ground state.", "The ground state's moments on plutonium are the spins alone, without the orbital moments that spin–orbit coupling brings. The real moments on plutonium, and their order, may be quite different, or they may vanish.", "The magnetic order is undecided, since the lowest states are too close to rank with confidence."]}, "run_times": {"this_property": ["HSE06 single point with band energies, 2 runs (8 atoms, 54 k-points, bands at 9 k-points, spin-polarised): 2.5 to 3.3 min each on 16 vCPUs (Intel Xeon).", "PBEsol+U single point, 2 runs (8 atoms, 16 k-points, spin-polarised): 8 to 15 s each on 4 vCPUs (Intel Xeon).", "PBEsol+U search for the lowest filling of the orbitals (8 atoms, 16 k-points, spin-polarised, light settings): 26 s on 4 vCPUs (Intel Xeon).", "Together these used 96 vCPU-minutes."]}}